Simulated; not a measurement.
{"formula": "Th(AsO4)Cl", "space_group": "C2/m", "property": "refractive index and optical absorption", "method": {"name": "r²SCAN by independent particles, moved to HSE06's gap, without excitons, local fields, phonons or spin–orbit coupling", "program": "dft", "known_error": "In our tests on 54 crystals with direct gaps over 1.2 eV, it missed the refractive index measured below the gap by 3% on average, while Abbe numbers were about a quarter too high, and absorption near the edge was often only half the measured."}, "notes": ["Local fields, which are strong in a molecule or a molecular ion, would lower the index most along its bonds, and can halve the birefringence.", "The remaining notes are on the crystal's structure and ground state.", "The gap in r²SCAN is typically 20 to 30% too narrow, by our tests."], "structure": {"cell": {"a": 10.189, "b": 7.197, "c": 6.812, "beta": 105.19}, "sites": [["Th", "4i", 0.236, 0, 0.1422], ["As", "4i", 0.3636, 0, 0.7325], ["O", "4i", 0.2829, 0, 0.4865], ["O", "4i", 0.4686, 0, 0.229], ["O", "8j", 0.1899, 0.3205, 0.1431], ["Cl", "4i", 0.0209, 0, 0.7674]], "relaxed_in": "r²SCAN", "starting_structure": "a calculated one from the Alexandria database"}, "values": {"refractive_index_at_long_wavelengths": 1.82, "electronic_permittivity": 3.31, "refractive_index_at_589_nm": 1.84, "refractive_index_at_589_nm_by_polarisation": {"along b": 1.78, "along c": 1.86, "perpendicular to the bc plane": 1.89}, "birefringence_at_long_wavelengths": 0.104, "birefringence_at_589_nm": 0.112, "abbe_number": 45, "onset_of_direct_absorption_at_1_per_μm_eV": 6.06, "onset_above_band_gap_eV": 0.39, "onset_of_direct_absorption_at_10_per_μm_eV": 6.59, "direct_absorption_at_589_nm_per_μm": 0, "efficiency_of_an_ideal_solar_cell_0.5_μm_thick_by_direct_absorption_percent": 0.0}, "ground_state": {"method": "r²SCAN", "program": "dft", "energy_above_hull_meV_per_atom": 0, "magnetic_order": "none"}, "notes_on_the_results": {"notes": ["Every transition is moved up by 1.09 eV, which makes the least direct gap 5.67 eV, as in HSE06. That is also its band gap.", "The transition across r²SCAN's least direct gap, at Γ, is weak: its Kane energy 2|p|²/m is 0.23 eV, as a mean over polarisations. The first transition at that point whose mean Kane energy is 1 eV or more lies 0.58 eV higher.", "Direct absorption that is under 1 per μm, but can still matter in a thick piece, begins at the least direct gap of 5.67 eV.", "Some polarisation reaches 1 per μm at 5.69 eV, and at 6.23 eV all of them do, a spread of 0.55 eV. The first polarisation lies perpendicular to the ab plane and the last at 24° from c, 39° apart. In between, the strongest absorption falls back to 1.6 per μm, at 6.07 eV.", "Up to 13 eV, the mean ε₂, smoothed by 0.1 eV, has peaks of 3.8 at 7.9 eV, 4.2 at 9.4 eV and 3.9 at 11.3 eV.", "The onsets share the error of HSE06's gap. In our tests on crystals other than halides to which it gave 4 to 6 eV, HSE06 missed 14 measured band gaps by 0.4 eV on average, nearly always too narrow, and 28 edges of absorption by as much, either way."]}, "run_times": {"this_property": ["HSE06 single point with band energies (14 atoms, 3×3×3 k-mesh, bands at 8 k-points): 17 s on 16 vCPUs (AMD EPYC).", "r²SCAN single point with independent-particle optics (14 atoms, 72 k-points, 131 bands, k·p interpolation between the k-points): 76 s on 4 vCPUs (Intel Xeon).", "r²SCAN single point with independent-particle optics (14 atoms, 72 k-points, 1 k-point for the optics, 54 empty bands): 24 s on 4 vCPUs (Intel Xeon).", "Together these used 11 vCPU-minutes."]}}